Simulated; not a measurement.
{"formula": "Cr5B3", "space_group": "I4/mcm", "property": "plasma frequency and Fermi velocity", "method": {"name": "r²SCAN", "program": "The DFT code and BoltzTraP2 26.3.1", "known_error": "In our tests on 28 metals, its plasma frequencies missed the measured ones by 13% in the median and were mostly too high, most of all in the magnets Fe and FeSn, at 1.7 and 2.6 times the measured."}, "notes": ["BoltzTraP2 interpolated the bands from 905 irreducible k-points. The sums over the Fermi surface are at 300 K, without spin–orbit coupling. The plasma frequency is Drude's, unscreened. All electrons are taken to have one mean free path λ, which isn't calculated. Correlations that make electrons heavier are left out.", "The remaining notes are on the crystal's structure and ground state.", "r²SCAN puts the magnetic metals Cr, Fe and Co too low in energy beside many of their compounds, so one that has been made can seem unstable, most of all where that element is among its competing phases."], "structure": {"cell": {"a": 5.41, "c": 9.862}, "sites": [["Cr", "4c", 0, 0, 0], ["Cr", "16l", 0.1714, 0.6714, 0.1459], ["B", "4a", 0, 0, 0.25], ["B", "8h", 0.382, 0.882, 0]], "relaxed_in": "r²SCAN", "starting_structure": "a calculated one from the Materials Project"}, "values": {"plasma_frequency_eV": 4.39, "rms_fermi_velocity_1e5_m_per_s": 3.1, "resistivity_times_mean_free_path_1e-16_ohm_m2": 8.33, "lowest_plasma_frequency_eV": 4.19, "highest_plasma_frequency_eV": 4.76, "resistivity_times_mean_free_path_along_best_axis_1e-16_ohm_m2": 7.41, "resistivity_times_mean_free_path_along_worst_axis_1e-16_ohm_m2": 8.88}, "ground_state": {"method": "r²SCAN", "program": "dft", "energy_above_hull_meV_per_atom": 39, "magnetic_order": "none"}, "notes_on_the_results": {"notes": ["The plasma frequency is 4.19 eV in the ab plane and 4.76 along c, with a root mean square of 4.39.", "The resistivity times λ is 8.88 × 10⁻¹⁶ Ω m² in the ab plane and 7.41 along c, with a harmonic mean of 8.33."]}, "run_times": {"this_property": ["r²SCAN single point with band energies, 7 runs (16 atoms, 300 k-points): from 10 s (bands at 320 k-points) to 48 s (bands at 905 k-points) on 16 vCPUs, summing to 2.3 min.", "BoltzTraP2, band interpolation and Boltzmann transport, 4 runs (16 atoms, 11 bands): from 6 s (330 irreducible k-points) to 9 s (905 irreducible k-points) on 4 vCPUs (Intel Xeon), summing to 30 s.", "Together these used 39 vCPU-minutes."]}}